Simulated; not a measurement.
{"material": "Na(110) on PtSi(111) (MnP structure)", "family": "metal films on silicides and a germanide", "design": {"metal": "Na(110)", "substrate": "PtSi(111)"}, "interface": "Na(110) on PtSi(111) (MnP structure)", "metal_structure": "bcc", "model": "A clean film on a clean face, at 0 K. It is strained to a common cell with at least six of its atoms to a layer, and never to a smaller one or a multiple of that, even where the two lattices match, so it usually meets the face at many different sites. The work of adhesion is the work to part them, or twice the metal's surface energy if that is less. The contact angle follows from it by the Young–Dupré equation.", "method": "r²SCAN+rVV10 with PAW at 450 eV, in the DFT code. The learned potential PET-MAD searched for the face's reconstruction and the film's placing, and DFT relaxed the lowest that it found, with the ceramic's lower half held and the film's outer layers rigid. There is no dipole correction. Each material's crystal and surface energy, and an insulator's band edges, were calculated once beforehand, and aren't among this design's timed runs.", "check_against_measurements": {"summary": "No measurement of wetting was found for these crystals, so the values are unchecked. On insulating oxides and halides, the same method's changes were 0.73 J/m² off, against 0.84 for predicting none.", "properties": {}}, "caution": "Some of these results are doubtful; see the notes after them.", "work_of_adhesion_J_per_m2": 0.53, "work_to_part_J_per_m2": 1.67, "work_to_part_before_sides_relax_J_per_m2": 1.81, "work_to_part_by_PET_MAD_J_per_m2": 1.37, "given_back_as_sides_relax_J_per_m2": {"film": 0.08, "ceramic": 0.06}, "contact_angle_degrees": 0, "metal_surface_energy_J_per_m2": 0.26, "ceramic_surface_energy_mean_of_both_faces_J_per_m2": 1.62, "first_layer_above_highest_ceramic_atom_angstrom": 1.82, "first_layer_to_nearest_ceramic_atom": {"Na–Pt": {"least_angstrom": 2.83, "mean_angstrom": 2.97, "film_atoms": 11, "film_atoms_near_the_least": 11, "near_means_within_angstrom": 0.35}, "Na–Si": {"least_angstrom": 2.9, "mean_angstrom": 3.0, "film_atoms": 11, "film_atoms_near_the_least": 11, "near_means_within_angstrom": 0.35}}, "in_the_top_angstrom_of_a_cell_of_the_bare_face": "3 Pt and 3 Si", "area_angstrom2": 133.1, "film_principal_strains": [0.0192, -0.0526], "angle_as_laid_between_film_shortest_in_plane_bond_and_face_shortest_repeat_degrees": 30.4, "k_mesh": [4, 2, 1], "crystals": ["PtSi is indexed in Pnma, with a = 5.602 Å, b = 3.598 Å, c = 5.934 Å, as DFT relaxed it. It started from the Crystallography Open Database's entry 2106969, which PET-MAD relaxed first."], "structure_relaxed_by_PET_MAD": {"cell_angstrom": [[6.658, 0.0, 0.0], [0.824, 19.986, 0.0], [0.0, 0.0, 31.732]], "elements": ["Pt", "Pt", "Pt", "Si", "Si", "Si", "Pt", "Pt", "Pt", "Si", "Si", "Si", "Si", "Si", "Si", "Pt", "Pt", "Pt", "Si", "Si", "Si", "Pt", "Pt", "Pt", "Pt", "Pt", "Pt", "Si", "Si", "Si", "Pt", "Pt", "Pt", "Si", "Si", "Si", "Si", "Si", "Si", "Pt", "Pt", "Pt", "Si", "Si", "Si", "Pt", "Pt", "Pt", "Pt", "Pt", "Pt", "Si", "Si", "Si", "Pt", "Pt", "Pt", "Si", "Si", "Si", "Si", "Si", "Si", "Pt", "Pt", "Pt", "Si", "Si", "Si", "Pt", "Pt", "Pt", "Pt", "Pt", "Pt", "Si", "Si", "Si", "Pt", "Pt", "Pt", "Si", "Si", "Si", "Si", "Si", "Si", "Pt", "Pt", "Pt", "Si", "Si", "Si", "Pt", "Pt", "Pt", "Na", "Na", "Na", "Na", "Na", "Na", "Na", "Na", "Na", "Na", "Na", "Na", "Na", "Na", "Na", "Na", "Na", "Na", "Na", "Na", "Na", "Na", "Na", "Na", "Na", "Na", "Na", "Na", "Na", "Na", "Na", "Na", "Na", "Na", "Na", "Na", "Na", "Na", "Na", "Na", "Na", "Na", "Na", "Na"], "positions_angstrom": [[6.367, 6.49, 5.5], [4.423, 13.152, 5.5], [2.478, 19.814, 5.5], [4.056, 5.944, 5.728], [2.112, 12.606, 5.728], [6.825, 19.268, 5.728], [4.206, 0.935, 6.179], [2.261, 7.597, 6.179], [6.974, 14.259, 6.179], [5.86, 2.681, 6.113], [3.916, 9.343, 6.113], [1.971, 16.005, 6.113], [1.598, 2.088, 5.836], [6.312, 8.749, 5.836], [4.367, 15.411, 5.836], [3.238, 3.707, 6.345], [1.294, 10.369, 6.345], [6.007, 17.031, 6.345], [1.461, 5.281, 6.524], [6.174, 11.943, 6.524], [4.23, 18.605, 6.524], [5.624, 4.694, 7.447], [3.679, 11.356, 7.447], [1.734, 18.017, 7.447], [6.607, 0.835, 7.76], [4.662, 7.497, 7.76], [2.717, 14.158, 7.76], [4.127, 0.504, 8.471], [2.183, 7.166, 8.471], [6.896, 13.828, 8.471], [2.303, 2.1, 8.751], [7.017, 8.762, 8.751], [5.072, 15.424, 8.751], [3.786, 3.994, 8.802], [1.842, 10.656, 8.802], [6.555, 17.318, 8.802], [6.461, 2.941, 8.902], [4.517, 9.603, 8.902], [2.572, 16.265, 8.902], [1.311, 4.856, 9.015], [6.024, 11.518, 9.015], [4.08, 18.18, 9.015], [6.176, 6.468, 9.291], [4.232, 13.13, 9.291], [2.287, 19.791, 9.291], [3.64, 6.087, 10.049], [1.695, 12.748, 10.049], [6.409, 19.41, 10.049], [4.676, 2.169, 10.371], [2.722, 8.828, 10.383], [0.784, 15.492, 10.376], [2.155, 1.775, 11.159], [6.866, 8.445, 11.165], [4.916, 15.104, 11.159], [0.37, 3.408, 11.41], [5.07, 10.075, 11.422], [3.133, 16.739, 11.421], [1.868, 5.324, 11.558], [6.576, 11.984, 11.553], [4.638, 18.644, 11.555], [4.527, 4.268, 11.6], [2.581, 10.925, 11.625], [7.304, 17.59, 11.616], [6.03, 6.142, 11.694], [4.075, 12.8, 11.714], [2.14, 19.46, 11.71], [6.174, 1.114, 12.008], [4.217, 7.775, 12.01], [2.279, 14.442, 12.014], [3.697, 0.783, 12.689], [1.718, 7.433, 12.721], [6.446, 14.109, 12.702], [2.731, 3.586, 13.052], [0.774, 10.237, 13.058], [5.513, 16.893, 13.053], [0.269, 3.03, 13.894], [4.945, 9.731, 13.91], [3.032, 16.381, 13.902], [5.184, 4.648, 14.119], [3.19, 11.323, 14.224], [1.279, 17.991, 14.227], [3.01, 19.563, 14.514], [6.84, 6.273, 14.492], [4.899, 12.942, 14.472], [2.542, 5.6, 14.376], [0.595, 12.297, 14.311], [5.341, 18.962, 14.292], [6.053, 0.78, 14.404], [4.06, 7.428, 14.394], [2.139, 14.102, 14.413], [4.276, 2.435, 14.689], [2.252, 9.038, 14.707], [7.002, 15.719, 14.701], [2.0, 1.803, 15.078], [6.604, 8.488, 15.117], [4.705, 15.163, 15.148], [4.734, 5.779, 16.856], [0.956, 3.816, 16.76], [3.992, 0.873, 17.104], [4.378, 9.492, 16.862], [1.571, 7.232, 17.154], [3.351, 13.037, 17.008], [0.858, 10.695, 16.825], [2.544, 16.467, 16.813], [6.616, 13.944, 17.067], [1.485, 19.989, 17.067], [5.743, 17.444, 16.814], [6.05, 4.325, 20.209], [2.831, 2.52, 20.149], [-0.33, 0.686, 20.347], [5.713, 7.972, 20.102], [2.597, 6.093, 20.31], [5.267, 11.612, 20.115], [2.209, 9.804, 20.198], [4.632, 15.242, 20.055], [1.625, 13.407, 20.292], [4.088, 18.809, 20.141], [1.022, 17.054, 20.192], [4.276, 5.221, 23.256], [1.175, 3.404, 23.256], [4.732, 1.587, 23.256], [3.821, 8.855, 23.256], [0.719, 7.038, 23.256], [3.365, 12.489, 23.256], [0.264, 10.672, 23.256], [2.91, 16.122, 23.256], [6.467, 14.306, 23.256], [2.454, 19.756, 23.256], [6.011, 17.939, 23.256], [6.054, 4.313, 26.232], [2.953, 2.496, 26.232], [-0.148, 0.679, 26.232], [5.599, 7.946, 26.232], [2.498, 6.13, 26.232], [5.144, 11.58, 26.232], [2.042, 9.763, 26.232], [4.688, 15.214, 26.232], [1.587, 13.397, 26.232], [4.233, 18.848, 26.232], [1.131, 17.031, 26.232]]}, "structure_relaxed_by_DFT": {"cell_angstrom": [[6.658, 0.0, 0.0], [0.824, 19.986, 0.0], [0.0, 0.0, 31.732]], "elements": ["Pt", "Pt", "Pt", "Si", "Si", "Si", "Pt", "Pt", "Pt", "Si", "Si", "Si", "Si", "Si", "Si", "Pt", "Pt", "Pt", "Si", "Si", "Si", "Pt", "Pt", "Pt", "Pt", "Pt", "Pt", "Si", "Si", "Si", "Pt", "Pt", "Pt", "Si", "Si", "Si", "Si", "Si", "Si", "Pt", "Pt", "Pt", "Si", "Si", "Si", "Pt", "Pt", "Pt", "Pt", "Pt", "Pt", "Si", "Si", "Si", "Pt", "Pt", "Pt", "Si", "Si", "Si", "Si", "Si", "Si", "Pt", "Pt", "Pt", "Si", "Si", "Si", "Pt", "Pt", "Pt", "Pt", "Pt", "Pt", "Si", "Si", "Si", "Pt", "Pt", "Pt", "Si", "Si", "Si", "Si", "Si", "Si", "Pt", "Pt", "Pt", "Si", "Si", "Si", "Pt", "Pt", "Pt", "Na", "Na", "Na", "Na", "Na", "Na", "Na", "Na", "Na", "Na", "Na", "Na", "Na", "Na", "Na", "Na", "Na", "Na", "Na", "Na", "Na", "Na", "Na", "Na", "Na", "Na", "Na", "Na", "Na", "Na", "Na", "Na", "Na", "Na", "Na", "Na", "Na", "Na", "Na", "Na", "Na", "Na", "Na", "Na"], "positions_angstrom": [[6.367, 6.49, 5.5], [4.423, 13.152, 5.5], [2.478, 19.814, 5.5], [4.056, 5.944, 5.728], [2.112, 12.606, 5.728], [6.825, 19.268, 5.728], [4.206, 0.935, 6.179], [2.261, 7.597, 6.179], [6.974, 14.259, 6.179], [5.86, 2.681, 6.113], [3.916, 9.343, 6.113], [1.971, 16.005, 6.113], [1.598, 2.088, 5.836], [6.312, 8.749, 5.836], [4.367, 15.411, 5.836], [3.238, 3.707, 6.345], [1.294, 10.369, 6.345], [6.007, 17.031, 6.345], [1.461, 5.281, 6.524], [6.174, 11.943, 6.524], [4.23, 18.605, 6.524], [5.624, 4.694, 7.447], [3.679, 11.356, 7.447], [1.734, 18.017, 7.447], [6.607, 0.835, 7.76], [4.662, 7.497, 7.76], [2.717, 14.158, 7.76], [4.127, 0.504, 8.471], [2.183, 7.166, 8.471], [6.896, 13.828, 8.471], [2.303, 2.1, 8.751], [7.017, 8.762, 8.751], [5.072, 15.424, 8.751], [3.786, 3.994, 8.802], [1.842, 10.656, 8.802], [6.555, 17.318, 8.802], [6.461, 2.941, 8.902], [4.517, 9.603, 8.902], [2.572, 16.265, 8.902], [1.311, 4.856, 9.015], [6.024, 11.518, 9.015], [4.08, 18.18, 9.015], [6.176, 6.468, 9.291], [4.232, 13.13, 9.291], [2.287, 19.791, 9.291], [3.64, 6.087, 10.049], [1.695, 12.748, 10.049], [6.409, 19.41, 10.049], [4.674, 2.175, 10.355], [2.721, 8.834, 10.372], [0.782, 15.499, 10.364], [2.134, 1.812, 11.149], [6.848, 8.469, 11.151], [4.901, 15.13, 11.146], [0.343, 3.436, 11.42], [5.054, 10.095, 11.421], [3.115, 16.759, 11.424], [1.854, 5.34, 11.546], [6.563, 11.997, 11.537], [4.62, 18.662, 11.538], [4.51, 4.274, 11.58], [2.568, 10.932, 11.603], [7.292, 17.597, 11.598], [6.0, 6.167, 11.681], [4.05, 12.822, 11.703], [2.112, 19.486, 11.702], [6.135, 1.118, 11.964], [4.182, 7.776, 11.976], [2.242, 14.442, 11.977], [3.646, 0.791, 12.686], [1.666, 7.435, 12.72], [6.398, 14.11, 12.698], [2.721, 3.584, 13.015], [0.771, 10.235, 13.016], [5.5, 16.893, 13.014], [0.244, 2.994, 13.871], [4.916, 9.692, 13.871], [3.003, 16.345, 13.866], [5.168, 4.616, 14.076], [3.174, 11.293, 14.164], [1.251, 17.954, 14.176], [2.959, 19.539, 14.514], [6.799, 6.255, 14.504], [4.868, 12.918, 14.464], [2.517, 5.584, 14.377], [0.571, 12.271, 14.311], [5.299, 18.938, 14.291], [6.041, 0.731, 14.303], [4.054, 7.388, 14.312], [2.127, 14.062, 14.324], [4.268, 2.407, 14.652], [2.261, 9.02, 14.675], [6.994, 15.691, 14.663], [1.976, 1.802, 15.007], [6.598, 8.498, 15.041], [4.685, 15.158, 15.074], [4.693, 5.747, 16.793], [0.988, 3.833, 16.72], [3.9, 0.781, 17.03], [4.391, 9.458, 16.814], [1.559, 7.231, 17.099], [3.296, 13.057, 16.94], [0.869, 10.644, 16.817], [2.535, 16.472, 16.762], [6.564, 13.897, 17.007], [1.392, 20.05, 17.002], [5.748, 17.376, 16.804], [6.056, 4.31, 20.158], [2.851, 2.526, 20.085], [-0.298, 0.676, 20.321], [5.692, 7.951, 20.041], [2.58, 6.107, 20.27], [5.24, 11.607, 20.071], [2.183, 9.805, 20.162], [4.631, 15.234, 20.006], [1.613, 13.409, 20.25], [4.117, 18.812, 20.117], [1.043, 17.052, 20.152], [4.273, 5.223, 23.224], [1.172, 3.406, 23.224], [4.728, 1.589, 23.224], [3.818, 8.856, 23.224], [0.716, 7.04, 23.224], [3.362, 12.49, 23.224], [0.261, 10.673, 23.224], [2.907, 16.124, 23.224], [6.464, 14.307, 23.224], [2.451, 19.758, 23.224], [6.008, 17.941, 23.224], [6.052, 4.314, 26.201], [2.95, 2.497, 26.201], [-0.151, 0.68, 26.201], [5.596, 7.948, 26.201], [2.495, 6.131, 26.201], [5.141, 11.582, 26.201], [2.039, 9.765, 26.201], [4.685, 15.216, 26.201], [1.584, 13.399, 26.201], [4.23, 18.849, 26.201], [1.128, 17.032, 26.201]]}, "work_of_adhesion_is_capped": "The calculated work to part is larger than the metal's own work of cohesion, so the work of adhesion is the latter. The work to part is the interface's, and a margin of under about 0.1 J/m² doesn't settle which would break first.", "notes_on_the_results": {"warnings": ["The first layer's atoms have moved sideways against one another by 0.7 Å in rms, so that layer has turned or rearranged under the rest of the film, and the results are for that structure. In PET-MAD this placing takes 1.37 J/m² to part, against a median of 1.36 for all 16."]}, "run_times": ["search of a film's placings with PET-MAD (140 atoms): 154 s on 16 vCPUs (AMD EPYC).", "r²SCAN+rVV10 relaxation of a slab, 5 runs (44 to 140 atoms): 29 to 871 s each on 16 vCPUs (AMD EPYC, Intel Xeon)."]}